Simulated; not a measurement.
{"formula": "C10H10N2S6", "space_group": "P-1", "property": "Bader charges", "method": {"name": "r²SCAN+rVV10, with Bader's analysis of the density", "program": "our DFT code", "known_error": "In our tests on over 100 crystals, our DFT code's and VASP's mean charges of an element differed by 0.01 e in the median, and by about 0.3 e at most, in perchlorates, where our DFT code's match a calculation with all the electrons."}, "notes": ["Sites are numbered by element in the order of the structure's list, and are given only where an element's atoms differ by 0.05 e or more.", "A Bader charge is not an oxidation state: in a salt it's usually smaller, and in an alloy it also counts how the atoms share the space.", "Our own script averages the atoms' charges, and gives any maximum of the density on a bond between two like atoms of a non-metal or metalloid to those atoms."], "caution": "The crystal's structure or ground state is in some doubt; see the notes after the results.", "structure": {"cell": {"a": 7.377, "b": 8.021, "c": 12.439, "alpha": 108.99, "beta": 102.48, "gamma": 90.94}, "sites": [["C", "2i", 0.0056, 0.0082, 0.0575], ["C", "2i", 0.0489, 0.095, 0.2746], ["C", "2i", 0.05, 0.1327, 0.904], ["C", "2i", 0.0589, 0.1972, 0.7217], ["C", "2i", 0.1065, 0.6972, 0.2969], ["C", "2i", 0.3332, 0.6, 0.6561], ["C", "2i", 0.4148, 0.791, 0.8655], ["C", "2i", 0.4398, 0.9206, 0.7265], ["C", "2i", 0.4835, 0.9708, 0.9399], ["C", "2i", 0.4977, 0.4905, 0.6425], ["H", "2i", 0.0819, 0.6155, 0.3485], ["H", "2i", 0.0849, 0.114, 0.6388], ["H", "2i", 0.1273, 0.6099, 0.2135], ["H", "2i", 0.1848, 0.2831, 0.7747], ["H", "2i", 0.2333, 0.7852, 0.3447], ["H", "2i", 0.2253, 0.5353, 0.6806], ["H", "2i", 0.2721, 0.6284, 0.5768], ["H", "2i", 0.3965, 0.4428, 0.3827], ["H", "2i", 0.4517, 0.3619, 0.5747], ["H", "2i", 0.4399, 0.5316, 0.276], ["N", "2i", 0.0234, 0.077, 0.7838], ["N", "2i", 0.3918, 0.772, 0.7493], ["S", "2i", 0.0881, 0.2003, 0.1767], ["S", "2i", 0.097, 0.1997, 0.4163], ["S", "2i", 0.1366, 0.3337, 0.9919], ["S", "2i", 0.3682, 0.629, 0.9131], ["S", "2i", 0.4274, 0.9406, 0.5984], ["S", "2i", 0.4815, 0.899, 0.1432]], "relaxed_in": "r²SCAN+rVV10", "starting_structure": "a measured one from the Crystallography Open Database"}, "values": {"mean_charges_e": {"C": 0.04, "H": 0.05, "N": -1.28, "S": 0.29}, "charges_of_unlike_sites_e": {"C1": -0.14, "C2": -0.06, "C3": 0.09, "C4": 0.3, "C5": -0.02, "C6": 0.32, "C7": 0.11, "C8": -0.08, "C9": -0.14, "C10": -0.03, "H1": 0.02, "H2": 0.09, "H3": 0.02, "H4": 0.07, "H5": 0.04, "H6": 0.06, "H7": 0.08, "H8": 0.03, "H9": 0.05, "H10": 0.02, "S1": 0.36, "S2": 0.22, "S3": 0.25, "S4": 0.25, "S5": 0.26, "S6": 0.36}, "mean_basin_volumes_Å3": {"C": 9.1, "H": 6.5, "N": 10.5, "S": 26.7}}, "ground_state": {"method": "r²SCAN+rVV10", "program": "our DFT code", "energy_above_hull_meV_per_atom": 194, "magnetic_order": "none"}, "notes_on_the_results": {"notes": ["The remaining notes are on the crystal's structure and ground state.", "In our tests on crystals of molecules, so narrow a gap in r²SCAN+rVV10 was typically 25 to 40% narrower than HSE06's, which may itself be too narrow."]}, "run_times": {"this_property": ["Our DFT code, r²SCAN+rVV10 single point with Bader charges (56 atoms, 72 k-points): 51 s on 16 vCPUs (Intel Xeon)."]}}